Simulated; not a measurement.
{"formula": "MgZn2N2", "space_group": "P-3m1", "property": "vacancy", "of": {"defect": "N vacancy", "charge": 0}, "method": {"name": "r²SCAN supercell, relaxed in a fixed cell", "program": "dft", "known_error": "In 25 pure metals the vacancy's energy was 0.3 eV from the measured one on average and up to 1.1 eV off, and five vacancies other than O's in compounds with a gap were 0.2 to 1.1 eV too low; no alloy or metallic compound was checked, and of magnetic compounds only two oxides, whose O vacancies were 0.3 and 0.9 eV too high."}, "notes": ["It is in a supercell of 80 atoms that repeats every 10.5 Å.", "In the compound the chemical potential of N is at most its element's, and wherever it is lower, the vacancy costs less by as much.", "This functional tends to spread electrons that may really be localised, with a distortion and a deep level, and no starting structure was made to localise a single one.", "Only the neutral defect was calculated, though in a crystal with a gap a charged one may cost less."], "caution": "Some of these results are doubtful; see the notes after them.", "structure": {"cell": {"a": 3.309, "c": 5.73}, "sites": [["Mg", "1a", 0, 0, 0], ["Zn", "2d", "1/3", "2/3", 0.3476], ["N", "2d", "1/3", "2/3", 0.7665]], "relaxed_in": "r²SCAN", "starting_structure": "a calculated one from the Alexandria database"}, "values": {"formation_energy_with_its_atom_put_in_its_element_eV": 1.23, "the_same_with_no_atom_moved_eV": 1.81, "element_as": "N₂ molecules", "change_of_net_moment_muB": null}, "ground_state": {"method": "r²SCAN", "program": "dft", "energy_above_hull_meV_per_atom": 30, "magnetic_order": "none"}, "notes_on_the_results": {"notes": ["Relaxing moves the nearest atoms: 4 Zn by between 0.27 Å inwards and 0.06 Å outwards; 3 Mg by 0.23 Å outwards. The only distance that shortens by 0.4 Å or more, to under 3.6 Å, is Zn–Zn, from 3.31 to 2.86 Å.", "It has no moment in this cell, where both spins share an odd number of electrons equally, though a lone vacancy would have at least one unpaired. The crystal's gap in r²SCAN is 0.69 eV, and the vacancy leaves 1.0 electrons in the conduction band or near it. Electrons or holes crowd the band of so small a cell, and an estimate of that, 0.84 eV, has been taken off the energy. Even so, the vacancy's energy can lie 0.5 eV from a lone one's.", "A learned potential (PET-OMat) gave DFT its first guess, and found no other low minimum by pushing the atoms around this vacancy.", "The remaining notes are on the crystal's structure and ground state.", "At its size, the gap in r²SCAN is typically 20 to 40% too narrow, by our tests, and can be under half the real one."]}, "run_times": {"this_property": ["The learned potential PET-OMat, relaxations of a supercell with a vacancy (79 atoms, 1 defect position): 37 s on 16 vCPUs (AMD EPYC).", "r²SCAN relaxation in a fixed cell, 2 runs (16 k-points, 5 steps): 35 s (79 atoms) and 60 s (80 atoms) on 16 vCPUs (AMD EPYC).", "r²SCAN single point, 4 runs (79 atoms): from 26 s (16 k-points) to 72 s (60 k-points) on 16 vCPUs (AMD EPYC), summing to 3.1 min.", "r²SCAN single point, 2 runs (5 atoms): 8 s (256 k-points) and 21 s (960 k-points) on 4 vCPUs (AMD EPYC).", "Together these used 88 vCPU-minutes.", "Its runs, timed or not, include those on the perfect crystal, but not any shared ones behind its element's energy."]}}